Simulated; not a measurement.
{"formula": "CaSn2Te3", "space_group": "Immm", "property": "refractive index and optical absorption", "method": {"name": "r²SCAN+rVV10 by independent particles, moved to HSE06's gap, without excitons, local fields, phonons or spin–orbit coupling", "program": "dft", "known_error": "In our tests on 54 crystals with direct gaps over 1.2 eV, it missed the refractive index measured below the gap by 3% on average, while Abbe numbers were about a quarter too high, and absorption near the edge was often only half the measured."}, "notes": ["If p, d or f levels of Te form a band edge, spin–orbit coupling mixes them, which can shrink the spread between polarisations.", "Coordinates of k are in the reciprocal axes of the conventional cell.", "The remaining notes are on the crystal's structure and ground state.", "Without spin–orbit coupling, a narrow gap in r²SCAN+rVV10 of a compound of Sb, Te, Hg or Tl can be too wide as well as too narrow.", "With spin–orbit coupling a gap in r²SCAN+rVV10 is usually too narrow, so it needn't be nearer the real one than the gap without."], "caution": "Some of these results are doubtful; see the notes after them.", "structure": {"cell": {"a": 4.492, "b": 6.334, "c": 13.536}, "sites": [["Ca", "2a", 0, 0, 0], ["Sn", "4i", 0, 0, 0.3339], ["Te", "2d", 0.5, 0, 0.5], ["Te", "4j", 0.5, 0, 0.1668]], "relaxed_in": "r²SCAN+rVV10", "starting_structure": "a calculated one from the Alexandria database"}, "values": {"refractive_index_at_long_wavelengths": 4.46, "electronic_permittivity": 19.9, "refractive_index_at_589_nm": 4.27, "refractive_index_at_589_nm_by_polarisation": {"along a": 5.2, "along b": 3.04, "along c": 5.41}, "birefringence_at_long_wavelengths": 1.024, "birefringence_at_589_nm": 2.372, "abbe_number": null, "onset_of_direct_absorption_at_1_per_μm_eV": 1.0, "onset_above_band_gap_eV": 0.11, "onset_of_direct_absorption_at_10_per_μm_eV": 1.36, "direct_absorption_at_589_nm_per_μm": 61, "efficiency_of_an_ideal_solar_cell_0.5_μm_thick_by_direct_absorption_percent": 26.4}, "ground_state": {"method": "r²SCAN+rVV10", "program": "dft", "energy_above_hull_meV_per_atom": 28, "magnetic_order": "none"}, "notes_on_the_results": {"notes": ["Every transition is moved up by 0.21 eV, which makes the least direct gap 0.97 eV, as in HSE06. The band gap in HSE06 is 0.89 eV, and without phonons nothing is absorbed between the two.", "The transition across r²SCAN+rVV10's least direct gap, at a point near k = (0, 0.58, 0.01), is allowed: its Kane energy 2|p|²/m is 4.40 eV, as a mean over polarisations (0.00 along a, 13 along b and 0.01 along c).", "Some polarisation reaches 1 per μm at 0.97 eV, and at 1.31 eV all of them do, a spread of 0.34 eV. By axis, it is first reached at 1.31 eV along a, 0.97 eV along b and 1.22 eV along c.", "Up to 8 eV, the mean ε₂, smoothed by 0.1 eV, has a peak of 28 at 1.9 eV.", "Light of 589 nm lies above the direct gap, so the index there is the real part of a complex one, which we haven't tested and which can change fast with the wavelength. The mean index doesn't rise from 656 nm to 486, where it is 5.11 and 3.79, so it has no Abbe number.", "Sunlight (AM1.5G) offers 52.1 mA/cm² above the band gap of 0.89 eV, of which a film 500 nm thick on a mirror, with no reflection at its front, absorbs 47.9 by direct transitions. With only the radiative loss of a perfect absorber with that gap, a film's efficiency would be 26.4%.", "Spin–orbit coupling, which is left out, narrows the least direct gap by 0.22 eV, and may move the onsets by as much.", "The onsets share the error of HSE06's gap. In our tests on 27 semiconductors to which it gave under 1 eV, HSE06 missed the measured gap by 0.2 eV on average."]}, "run_times": {"this_property": ["HSE06 single point with band energies (6 atoms, 72 k-points, bands at 5 k-points): 28 s on 16 vCPUs (Intel Xeon).", "r²SCAN+rVV10 single point with independent-particle optics, 2 runs (6 atoms, 200 k-points): 24 s (1 k-point for the optics, 16 empty bands) and 3.6 min (39 empty bands, k·p interpolation between the k-points) on 4 vCPUs (AMD EPYC).", "Together these used 23 vCPU-minutes."]}}